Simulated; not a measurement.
{"formula": "NdBi", "space_group": "Fm-3m", "property": "surface energy and work function", "of": {"face": "(1 1 0)", "termination": "NdBi, with NdBi at 2.29 Å beneath it as cut"}, "method": {"name": "r²SCAN+rVV10 on a slab", "program": "our DFT code", "known_error": "In our r²SCAN tests, work functions were 0.2 eV too low on average and up to 0.7 (37 faces of 16 crystals), and five elements' mean surface energies within 21% of measurement; compounds' are untested."}, "notes": ["The surface stress is rough: in our test on one face of a metal, it went from 0.8 to 1.9 N/m with the mesh and the thickness.", "The cut breaks 13.5 Nd–Bi (3.24 Å) bonds per nm², for the two new faces together.", "The slab is bare and stoichiometric. A learned potential (PET-OMat) chose its cut and starting positions, from which r²SCAN+rVV10 relaxed it. A reconstruction may have been missed, and no other thickness was tried.", "The values leave out spin–orbit coupling.", "The remaining notes are on the crystal's structure and ground state.", "Nd is calculated as trivalent, with its 4f electrons held in the core, so their moment and levels are left out. Its PAW file is pslibrary's, regenerated with an added f projector that was set by agreement with VASP.", "The ground state's values with spin–orbit coupling are our DFT code's without it, plus the changes that VASP finds in r²SCAN, since our DFT code can't add it with our PAW files that hold 4f electrons in the core."], "values": {"surface_energy_J_per_m2": 1.15, "work_function_eV": 3.83, "tensile_surface_stress_averaged_over_directions_N_per_m": 1.0, "outer_atoms_move_out_from_slab_middle_A": {"Nd": -0.21, "Bi": 0.17}}, "structure": {"cell": {"a": 6.47}, "sites": [["Nd", "4a", 0, 0, 0], ["Bi", "4b", 0.5, 0.5, 0.5]], "relaxed_in": "r²SCAN+rVV10", "starting_structure": "a measured one from the Crystallography Open Database", "slab": {"atoms": 14, "thickness_A": 16.0, "surface_cell": {"a": 4.58, "b": 6.47, "gamma": 90.0}}}, "ground_state": {"method": "r²SCAN+rVV10", "program": "our DFT code", "energy_above_hull_meV_per_atom": 0, "magnetic_order_without_4f_moments": "none"}, "notes_on_the_results": {"notes": ["Another cut of this face gives 0.98 J/m²."]}, "run_times": {"this_property": ["The learned potential PET-OMat, first guess at the structure, which DFT may not use (2 atoms): 7 s on 4 vCPUs (Intel Xeon).", "The learned potential PET-OMat, screening and relaxations of candidate slabs, 3 runs (at most 112 atoms): from 21 s (1 face) to 29 s (8 faces) on 16 vCPUs (Intel Xeon), summing to 72 s.", "Our DFT code, r²SCAN+rVV10 relaxation in a fixed cell (10 atoms, 64 k-points, cell with vacuum, 4 steps): 67 s on 4 vCPUs (Intel Xeon).", "Our DFT code, r²SCAN+rVV10 relaxation in a fixed cell, 4 runs (cell with vacuum, 4 steps): from 17 s (16 atoms, 40 k-points) to 32 s (28 atoms, 24 k-points) on 16 vCPUs (AMD EPYC), summing to 99 s.", "Our DFT code, r²SCAN+rVV10 single point, 5 runs: from 16 s (2 atoms, 3,024 k-points) to 56 s (4 atoms, 1,512 k-points) on 4 vCPUs, summing to 3.2 min.", "Our DFT code, r²SCAN+rVV10 single point, 4 runs (cell with vacuum): from 18 s (14 atoms, 108 k-points) to 52 s (28 atoms, 54 k-points) on 16 vCPUs (AMD EPYC), summing to 2.2 min.", "Together these used 99 vCPU-minutes.", "These runs were for 5 cuts of its faces together."]}}